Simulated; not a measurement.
{"formula": "TlHgGaF6", "space_group": "P312", "property": "point defect", "of": {"defect": "Ga on Hg's site"}, "method": {"name": "r²SCAN supercell at one k-point, searched from several starting structures in PBEsol, corrected for its size, and set against HSE06's band edges", "program": "VASP 6.6.1, with our DFT code for the band edges and the permittivity, and pydefect 0.10.1 for the correction"}, "notes": ["Charges from +1 to −1 were calculated, in a supercell of 54 atoms whose images lie 9.9 Å apart. There, at one mean-value k-point, away from Γ, VASP relaxed ten defect structures with PBEsol, and then, with r²SCAN, the best at each charge that the defect held. A relaxation stops, often at its first step in the second functional, once it is predicted to gain under 4 meV more in the first or 8 meV in the second, and that gain is counted. One that runs out of steps may have up to 50 meV left. The size correction (after Kumagai and Oba) uses a static permittivity of 8.3 to 15.1 by axis.", "Only the nearest neighbours are listed, so longer bonds may be left out. In such a compound of Tl, HSE06's gap may be too wide as well as too narrow, and the levels' depths err with it. The edges' error also passes into the formation energies of charged states, and of those with a shallow or localised carrier.", "The remaining notes are on the crystal's structure and ground state.", "Without spin–orbit coupling, the gap in r²SCAN of a halide of Tl or Pb is typically about 10% too narrow."], "caution": "Some of these results are doubtful; see the notes after them.", "values": {"host_band_gap_eV": 3.89, "stable_charges": [1, 0], "further_charges_may_be_stable": true, "transition_levels": [{"charges": "+1/0", "above_valence_band_eV": 1.84, "below_conduction_band_eV": 2.05, "kind": "electron localised at the defect"}], "formation_energy_with_fermi_level_at_valence_band_top_eV": {"+1": -1.27, "0": 0.57}, "formation_energy_with_fermi_level_in_mid_gap_eV": 0.57, "growth_for_these_energies": {"favours_the_defect": "most", "chemical_potentials_from_elements_at_0_K_eV": {"Ga": -5.23, "Hg": -0.59}, "in_equilibrium_with": ["the phases into which the crystal would decompose, in its place", "solid HgF₂ from the Materials Project", "solid GaF₃ from the Materials Project", "solid HgF from the Materials Project"]}, "opposite_growth": {"chemical_potentials_from_elements_at_0_K_eV": {"Ga": -5.63, "Hg": -0.7}, "in_equilibrium_with": ["the phases into which the crystal would decompose, in its place", "solid HgF₂ from the Materials Project", "solid TlGaF₄ (structure by analogy)", "solid TlF₂ from OQMD"], "adds_to_formation_energy_eV": 0.28}, "unpaired_electrons": {"+1": 0, "0": 1}, "capture_of_a_carrier": {"charge_before": 0, "captures": "hole", "zero_phonon_line_eV": 1.84, "relaxation_energy_eV": 1.35, "mean_phonon_energy_meV": 33, "huang_rhys_factor": 40.6, "classical_barrier_to_nonradiative_capture_eV": 0.05, "emission_peak_if_radiative_eV": null, "emission_width_at_300_K_eV": null}}, "structure": {"cell": {"a": 5.726, "c": 5.65}, "sites": [["Tl", "1a", 0, 0, 0], ["Hg", "1d", "1/3", "2/3", 0.5], ["Ga", "1f", "2/3", "1/3", 0.5], ["F", "6l", 0.4016, 0.0525, 0.6914]], "relaxed_in": "r²SCAN", "starting_structure": "a calculated one from the Alexandria database"}, "ground_state": {"method": "r²SCAN", "program": "our DFT code", "energy_above_hull_meV_per_atom": 36, "magnetic_order": "none"}, "notes_on_the_results": {"notes": ["Aligned by the mean electrostatic potential, HSE06's valence-band top lies 0.43 eV below r²SCAN's, and its conduction-band bottom 0.48 eV above r²SCAN's, whose gap is 2.99 eV with the supercell's settings. These values leave out spin–orbit coupling, which narrows the ground state's gap by 0.03 eV. Unless it is said below, a deep level stays put while those edges move, so its depth changes by that edge's shift.", "At the level (+1/0) the electron is localised on a single Hg (one with 6 F neighbours). Its energy is taken from the orbital that it fills, in the distorted cell with that orbital empty, since r²SCAN would spread it out, and moves with the conduction-band bottom from r²SCAN to HSE06. It isn't known whether the defect can turn negative, since no starting structure put a second electron into the first one's distortion.", "At a charge of +1, it has 6 F at 1.93 Å, where Hg had 6 F at 2.31 Å. At a charge of 0 the defect has the localised electron. 58% of its orbital is on one Hg. The Hg's 6 bonds to F, of 2.35 to 2.39 Å, lengthen by between 0.20 and 0.23 Å.", "These energies put the crystal 36 meV per atom above its competing phases of other formulas, so it is taken as level with them, which narrows the chemical potentials' range or fixes them.", "At a charge of 0 the defect can capture a hole from the valence-band top, which frees 1.84 eV. The atoms then move, by 4.5 amu^½ Å in mass-weighted distance, and give 1.35 eV to phonons, so the emission peaks at 0.49 eV. Of that relaxation, 0.47 eV is the correction for the cell's size, mostly for the ions' polarisation beyond it. The motion and its forces are only those within the cell. By the forces that set off that motion, the phonons' mean energy is 33 meV, and so the Huang–Rhys factor is 41. That makes the band 0.50 eV wide at half its height in the cold, and 0.66 eV at 300 K. The two states' parabolas cross 0.05 eV up, which is the classical barrier to capture without light. Any error in HSE06's gap passes into these energies. Stiff modes rule the phonons' mean energy, so the Huang–Rhys factor is a lower bound. By these energies so much of what the capture frees goes to phonons that it would hardly give light, so its peak and width are only for information. The hole is taken from its band's edge, though by this method it first traps itself in this crystal, by 1.09 eV, which would lower the zero-phonon line by as much. In our tests in GaN, this method's emission peaks were 0.15 to 0.9 eV too low.", "By this method an electron also traps itself in the perfect crystal, by 1.05 eV, so no more than the rest of its depth binds it to the defect.", "With the Fermi level at the valence-band top, the formation energy is 6.72 eV at a charge of −1. By these runs that charge is never stable, and in a larger cell the defect may not keep it.", "F₂ is taken as no richer than at 1000 K and 1 bar, and all else is at 0 K. With the Fermi level less than 1.27 eV above the valence-band top its energy is below zero, so it would form until it had pushed the Fermi level back."], "on_the_method": {"known_error": "This sort of defect wasn't checked systematically, but donors' levels deeper than 0.1 eV were 0.4 eV from measured ones on average, and anion vacancies' 0.6 eV; formation energies were 0.5 eV off for Schottky and Frenkel pairs, nearly all in halides, and a like calculation of neutral oxygen vacancies was 0.8 eV off."}}, "run_times": {"this_property": ["Our DFT code, r²SCAN single point (9 atoms, 7×7×7 k-mesh): 8 s on 4 vCPUs (AMD EPYC).", "Our DFT code, HSE06 single point with band energies (9 atoms, 4×4×4 k-mesh, bands at 1 k-point): 15 s on 16 vCPUs (AMD EPYC).", "Our DFT code, r²SCAN single point with band energies (9 atoms, 5×5×5 k-mesh, bands at 4 k-points): 5 s on 4 vCPUs (AMD EPYC).", "Our DFT code, r²SCAN DFPT Γ-point phonons, permittivity and Born charges with their ground state (9 atoms, 4×4×4 k-mesh, further k-points of its own for the field's response): 11 s on 16 vCPUs (AMD EPYC).", "pydefect, finite-size charge corrections, 14 runs: 2 to 5 s each on 4 vCPUs (AMD EPYC), summing to 39 s.", "Its runs, timed or not, include those on the perfect crystal, and any on an element, but not those behind its hull of competing phases."]}}